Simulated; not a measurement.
{"material": "amorphous SiO₂/largely crystalline HfO₂ with an oxide layer of 75% Sc and 25% Ag", "family": "dipole layers between amorphous silica and largely crystalline hafnia", "design": {"dopant": "Sc", "codopant": "Ag", "share": 25}, "added_cations_1e14_per_cm2": {"Ag": 1.81, "Sc": 5.44}, "method": "Learned potentials made this structure. NEP89 quenched the two films, and PET-MAD relaxed them, and then, with every mass set to 25 u, melted the middle of the stack at 5000 K, held it at 3200 K for 4.5 ps, cooled it to 1400 K in 9 ps and then to 100 K, and relaxed it. r²SCAN at 500 eV (PAW, Γ point, dipole correction) then relaxed it for up to 12 steps, towards 0.12 eV/Å. Atoms tagged 0 stayed where the potentials put them, and those tagged 2 moved as one body. The undoped stacks' and crystalline oxides' values were calculated beforehand in the DFT code, with the same PAW files. A threshold shift is the vacuum step of a blank, which is the same stack with a layer of HfO₂, less this stack's.", "check_against_measurements": "This method missed its check: for six elements, differences between mean shifts were 0.32 V off, where 0.25 was allowed and predicting no change gives 0.44. That supports a large change's direction, and not its size. The other quantities are unchecked. No measured shift was compared for Ag. Measured with Sc alone, in other stacks: −0.05 V for a whole film of its oxide, with fixed charge taken out (Adachi et al., ECS Transactions 11(4), 157, 2007).", "limits": "There is no silicon channel, gate metal or fixed charge, and the layer was put at the interface by hand. The potentials have no explicit long-range electrostatics. PET-MAD's energies favour large dipoles more than r²SCAN's do, so it probably exaggerates differences between layers. The slab's free faces can set its gap. The melt's height is fixed by an assumed volume for each oxide, which the added thickness mostly repeats.", "note": "This is one small glass. Its step scatters from glass to glass by 0.6 to 1.2 V, depending on the layer, so only the mean of many is a prediction. A state's shares are as the DFT code divides it among the atoms, and another division would give other shares.", "zero_of_the_shifts": "The blank only adds HfO₂ to HfO₂, which should shift nothing, yet its vacuum step lies 0.26 ± 0.05 V from that of the stack with no layer, for an unknown cause. So the zero of these shifts is unsure by about that much, and those from the blank were mostly more negative than the measured ones.", "threshold_shift_of_all_cells_V": {"mean": -0.388, "standard_error": 0.074, "cells": 125, "mean_from_the_stack_with_no_layer": -0.122}, "r2SCAN": {"vacuum_step_hafnia_less_silica_eV": -0.595, "slab_gap_eV": 3.219, "highest_filled_state_shares": {"O": 0.4, "Si": 0.01, "Hf": 0.02, "Sc": 0.03, "Ag": 0.54}, "lowest_empty_state_shares": {"O": 0.51, "Si": 0.11, "Hf": 0.01, "Sc": 0.03, "Ag": 0.34}, "threshold_shift_V": -1.408, "largest_force_left_eV_per_angstrom": 0.117, "dopants": {"Ag": {"effective_coordination_number": 3.33, "oxygen_bond_angstrom": 2.396, "share_of_its_oxygens_on_Si": 0.83, "share_of_its_oxygens_on_Hf": 0.17}, "Sc": {"effective_coordination_number": 5.29, "oxygen_bond_angstrom": 2.104, "share_of_its_oxygens_on_Si": 0.43, "share_of_its_oxygens_on_Hf": 0.7}}, "Si_O_Si_bridges": 42, "oxygens_on_one_Si": 13, "O_O_bonds": 0}, "structure_from_the_learned_potentials": {"cell_angstrom": [10.5, 10.5, 29.0], "elements": "O O Si O Si Si Si O O O O Si O O O O O O O Si O Si O Si O Si Si O O Si O Si O O O O O Si O O Si O Si Si O O Si O O O O Si Si O O O Si O Si O O O O O O O O Si O Si Si O Hf O O Hf O Hf O O Hf O Hf O O O O O Hf Hf O O Hf O O O O Hf O O Hf O O O O O O O Hf Hf O O O O Hf O Hf O Hf Hf O O Hf Hf Hf O O Hf O O Hf O Hf O O O O Hf O Hf O O O O Sc Ag O Sc O O O O Sc O Sc O O O Ag O Sc Sc", "tags": "011100011011011010010101011011011011110001000101111110110001100010011101221111111222212112211211212112111122122121222221122211212222211122112121111111111111111111", "positions_angstrom": [[1.367, 3.552, 9.174], [0.201, 3.297, 11.565], [6.829, 4.948, 9.706], [3.452, 6.167, 11.662], [2.68, 0.043, 7.379], [1.785, 3.06, 7.677], [7.221, 2.867, 6.062], [0.03, 1.408, 18.03], [7.04, 9.065, 11.579], [1.906, 1.447, 7.611], [5.35, 9.97, 13.286], [5.032, 5.997, 12.03], [5.672, 4.278, 8.766], [2.781, 8.313, 13.365], [6.68, 9.738, 18.12], [3.459, 10.0, 8.725], [7.243, 8.396, 14.241], [0.466, 3.497, 6.752], [2.461, 7.602, 8.704], [1.294, 4.168, 14.781], [6.526, 1.433, 5.661], [2.634, 7.533, 11.924], [8.234, 2.994, 7.415], [7.789, 10.133, 10.639], [9.153, 5.465, 6.685], [4.749, 0.335, 14.55], [9.709, 3.681, 12.763], [6.089, 9.77, 6.895], [8.312, 2.851, 12.725], [6.308, 8.706, 12.976], [8.081, 5.749, 9.003], [0.407, 10.239, 10.784], [2.791, 2.737, 11.386], [5.876, 3.805, 6.275], [3.163, 0.44, 13.808], [1.173, 9.987, 12.215], [7.488, 3.752, 10.539], [1.371, 2.714, 10.615], [10.291, 7.312, 7.998], [7.688, 7.738, 7.473], [4.943, 3.433, 7.586], [9.569, 5.307, 12.712], [8.811, 6.591, 7.806], [9.366, 3.856, 6.532], [3.839, 0.305, 6.231], [3.421, 8.54, 10.845], [5.399, 0.698, 6.628], [1.406, 5.452, 13.822], [0.914, 1.186, 10.27], [6.606, 0.377, 15.274], [1.044, 7.099, 11.864], [0.239, 6.4, 13.141], [7.165, 2.554, 11.574], [5.242, 8.067, 8.685], [5.998, 5.894, 10.726], [1.368, 4.131, 20.06], [3.756, 8.474, 9.256], [8.5, 3.417, 5.143], [6.584, 8.789, 8.063], [1.602, 7.148, 16.413], [10.136, 7.411, 14.201], [1.533, 9.385, 7.082], [3.312, 3.668, 7.376], [7.314, 9.8, 9.112], [4.485, 9.92, 15.923], [0.505, 9.265, 9.475], [5.182, 1.82, 7.818], [2.029, 9.783, 13.622], [5.639, 2.388, 12.035], [6.997, 1.732, 16.118], [1.046, 8.33, 8.261], [9.333, 10.108, 11.077], [8.498, 9.672, 22.323], [5.0, 0.607, 23.85], [2.674, 3.352, 14.727], [3.361, 7.937, 19.746], [1.639, 9.399, 20.232], [8.496, 5.543, 18.713], [10.158, 6.521, 18.106], [1.527, 1.623, 20.064], [1.612, 0.207, 18.675], [10.245, 5.54, 22.041], [1.493, 4.42, 22.327], [3.248, 0.284, 22.038], [3.246, 5.531, 22.032], [8.468, 6.91, 20.143], [10.248, 0.289, 22.03], [8.506, 4.137, 20.276], [10.195, 2.759, 19.721], [6.747, 7.007, 23.423], [1.495, 0.606, 23.851], [0.826, 4.361, 16.307], [1.59, 5.716, 17.916], [1.493, 3.048, 23.801], [8.409, 1.228, 16.78], [0.134, 9.342, 18.164], [4.992, 3.049, 23.805], [6.654, 2.956, 19.734], [3.245, 3.005, 21.845], [8.68, 9.031, 16.62], [4.884, 0.254, 18.412], [8.494, 5.859, 23.857], [3.186, 1.464, 17.989], [4.962, 4.636, 16.275], [3.245, 9.337, 18.166], [4.894, 4.099, 20.219], [10.246, 8.262, 21.844], [6.746, 8.261, 21.84], [6.851, 8.166, 19.706], [10.247, 7.01, 23.429], [4.996, 5.858, 23.846], [4.996, 9.462, 20.121], [10.248, 3.013, 21.843], [10.444, 3.286, 14.227], [3.247, 7.004, 23.42], [3.246, 8.257, 21.836], [10.248, 1.756, 23.425], [6.748, 0.288, 22.033], [6.747, 1.754, 23.428], [3.165, 2.984, 19.697], [8.56, 9.447, 20.049], [8.498, 0.606, 23.851], [1.496, 9.671, 22.322], [3.247, 1.754, 23.429], [6.773, 8.878, 16.085], [4.839, 1.98, 14.739], [8.496, 8.301, 23.796], [5.357, 5.918, 17.736], [4.996, 8.299, 23.794], [8.498, 3.048, 23.798], [4.996, 4.416, 22.326], [6.747, 5.536, 22.035], [8.497, 4.423, 22.328], [5.047, 1.636, 19.801], [3.445, 6.721, 17.946], [1.647, 6.852, 19.686], [1.499, 8.3, 23.795], [4.998, 9.67, 22.322], [6.76, 4.456, 18.362], [8.875, 10.443, 18.256], [1.499, 5.858, 23.852], [9.632, 3.879, 18.093], [6.742, 3.009, 21.848], [5.2, 6.943, 19.677], [3.955, 3.024, 16.421], [6.567, 4.664, 14.59], [7.716, 3.108, 15.595], [4.005, 2.987, 13.055], [5.269, 7.458, 16.308], [3.014, 4.102, 18.009], [1.25, 9.642, 15.04], [7.394, 1.173, 10.781], [3.36, 8.157, 16.377], [8.321, 1.656, 19.504], [10.38, 7.925, 19.761], [5.84, 1.906, 17.296], [5.454, 7.354, 12.778], [5.024, 4.736, 13.012], [4.419, 1.253, 10.353], [7.166, 6.997, 17.91], [0.001, 8.297, 15.907], [9.638, 2.862, 16.426]]}, "structure_after_r2SCAN": {"cell_angstrom": [10.5, 10.5, 29.0], "elements": "O O Si O Si Si Si O O O O Si O O O O O O O Si O Si O Si O Si Si O O Si O Si O O O O O Si O O Si O Si Si O O Si O O O O Si Si O O O Si O Si O O O O O O O O Si O Si Si O Hf O O Hf O Hf O O Hf O Hf O O O O O Hf Hf O O Hf O O O O Hf O O Hf O O O O O O O Hf Hf O O O O Hf O Hf O Hf Hf O O Hf Hf Hf O O Hf O O Hf O Hf O O O O Hf O Hf O O O O Sc Ag O Sc O O O O Sc O Sc O O O Ag O Sc Sc", "tags": "011100011011011010010101011011011011110001000101111110110001100010011101221111111222212112211211212112111122122121222221122211212222211122112121111111111111111111", "positions_angstrom": [[1.367, 3.552, 9.174], [0.225, 3.435, 11.507], [6.811, 4.98, 9.686], [3.436, 6.209, 11.667], [2.68, 0.043, 7.379], [1.785, 3.06, 7.677], [7.221, 2.867, 6.062], [-0.072, 1.797, 17.686], [6.984, 9.091, 11.515], [1.906, 1.447, 7.611], [5.296, 9.926, 13.223], [5.036, 6.009, 11.938], [5.672, 4.278, 8.766], [2.83, 8.425, 13.334], [6.612, 10.088, 17.832], [3.459, 10.0, 8.725], [7.26, 8.409, 14.155], [0.466, 3.497, 6.752], [2.461, 7.602, 8.704], [1.324, 4.325, 14.636], [6.526, 1.433, 5.661], [2.648, 7.595, 11.927], [8.234, 2.994, 7.415], [7.823, 10.126, 10.624], [9.153, 5.465, 6.685], [4.868, 0.514, 14.396], [9.687, 3.814, 12.658], [6.089, 9.77, 6.895], [8.354, 2.901, 12.64], [6.295, 8.701, 12.913], [8.081, 5.749, 9.003], [0.375, 10.242, 10.775], [2.768, 2.65, 11.293], [5.876, 3.805, 6.275], [3.256, 0.608, 13.649], [1.227, 10.092, 12.169], [7.453, 3.793, 10.529], [1.326, 2.707, 10.585], [10.291, 7.312, 7.998], [7.688, 7.738, 7.473], [4.943, 3.433, 7.586], [9.526, 5.444, 12.604], [8.811, 6.591, 7.806], [9.366, 3.856, 6.532], [3.839, 0.305, 6.231], [3.451, 8.582, 10.84], [5.399, 0.698, 6.628], [1.359, 5.638, 13.722], [0.738, 1.224, 10.247], [6.606, 0.59, 14.952], [1.047, 7.25, 11.795], [0.183, 6.563, 13.045], [7.201, 2.54, 11.511], [5.242, 8.067, 8.685], [5.963, 5.999, 10.607], [1.282, 4.57, 19.513], [3.756, 8.474, 9.256], [8.5, 3.417, 5.143], [6.584, 8.789, 8.063], [1.546, 7.32, 16.119], [10.063, 7.608, 14.057], [1.533, 9.385, 7.082], [3.312, 3.668, 7.376], [7.314, 9.8, 9.112], [4.539, 10.238, 15.836], [0.505, 9.265, 9.475], [5.182, 1.82, 7.818], [2.122, 9.933, 13.539], [5.676, 2.252, 11.921], [6.898, 2.047, 15.714], [1.046, 8.33, 8.261], [9.337, 9.956, 11.124], [8.433, 10.1, 21.963], [4.935, 1.036, 23.49], [2.687, 3.506, 14.461], [3.264, 8.345, 19.418], [1.565, 9.832, 19.892], [8.383, 5.941, 18.311], [10.068, 6.921, 17.698], [1.456, 2.056, 19.703], [1.536, 0.616, 18.329], [10.181, 5.968, 21.681], [1.429, 4.849, 21.967], [3.183, 0.712, 21.678], [3.182, 5.96, 21.672], [8.373, 7.303, 19.748], [10.183, 0.717, 21.67], [8.449, 4.564, 19.908], [10.109, 3.174, 19.346], [6.683, 7.436, 23.063], [1.431, 1.034, 23.491], [0.951, 4.504, 16.181], [1.54, 6.003, 17.724], [1.428, 3.476, 23.441], [8.304, 1.543, 16.417], [0.088, 9.721, 17.826], [4.928, 3.478, 23.445], [6.598, 3.334, 19.388], [3.181, 3.434, 21.485], [8.611, 9.314, 16.405], [4.799, 0.586, 18.026], [8.43, 6.288, 23.497], [3.112, 1.868, 17.631], [4.954, 4.96, 15.851], [3.124, 9.72, 17.846], [4.858, 4.502, 19.899], [10.182, 8.691, 21.484], [6.682, 8.689, 21.48], [6.745, 8.541, 19.379], [10.183, 7.438, 23.069], [4.932, 6.286, 23.486], [4.901, 9.872, 19.771], [10.183, 3.441, 21.483], [10.444, 3.466, 14.12], [3.183, 7.433, 23.06], [3.182, 8.685, 21.476], [10.184, 2.184, 23.065], [6.684, 0.717, 21.673], [6.683, 2.182, 23.068], [3.18, 3.336, 19.347], [8.502, 9.84, 19.712], [8.434, 1.034, 23.491], [1.432, 10.099, 21.962], [3.183, 2.183, 23.069], [6.685, 9.02, 15.945], [4.925, 2.188, 14.54], [8.432, 8.73, 23.436], [5.143, 6.169, 17.41], [4.932, 8.728, 23.434], [8.434, 3.476, 23.438], [4.932, 4.845, 21.966], [6.683, 5.964, 21.675], [8.433, 4.851, 21.968], [4.964, 2.046, 19.402], [3.313, 7.099, 17.706], [1.52, 7.27, 19.399], [1.434, 8.728, 23.435], [4.934, 10.099, 21.962], [6.661, 4.823, 18.019], [8.801, 10.803, 17.911], [1.434, 6.287, 23.492], [9.475, 4.27, 17.712], [6.677, 3.438, 21.488], [5.117, 7.351, 19.357], [3.993, 3.333, 16.131], [6.736, 5.402, 14.483], [7.618, 3.439, 15.236], [4.038, 3.039, 12.859], [5.06, 7.709, 15.994], [3.274, 4.565, 17.738], [1.429, 9.774, 15.0], [7.595, 1.197, 10.726], [3.188, 8.477, 16.072], [8.252, 2.059, 19.159], [10.273, 8.326, 19.423], [5.8, 2.218, 16.957], [5.477, 7.326, 12.74], [5.146, 4.69, 12.804], [4.321, 0.901, 10.593], [7.014, 7.37, 17.5], [-0.075, 8.456, 15.817], [9.522, 3.15, 16.131]]}, "run_times": ["melt and quench of 2 cells with the learned potential PET-MAD, 64 runs (162 atoms): 1,986 to 4,595 s each on 4 vCPUs (AMD EPYC, Intel Xeon).", "r²SCAN relaxation, 125 runs (162 atoms): 136 to 668 s each on 16 vCPUs (AMD EPYC, Intel Xeon).", "HSE06 single point, 4 runs (162 atoms): 524 to 683 s each on 16 vCPUs (AMD EPYC)."]}